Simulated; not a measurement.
{"formula": "Ba2Au6SnSi", "space_group": "R-3m", "property": "plasma frequency and Fermi velocity", "method": {"name": "r²SCAN", "program": "The DFT code and BoltzTraP2 26.3.1", "known_error": "In our tests on 28 metals, its plasma frequencies missed the measured ones by 13% in the median and were mostly too high, most of all in the magnets Fe and FeSn, at 1.7 and 2.6 times the measured."}, "notes": ["BoltzTraP2 interpolated the bands from 264 irreducible k-points. The sums over the Fermi surface are at 300 K, without spin–orbit coupling. The plasma frequency is Drude's, unscreened. All electrons are taken to have one mean free path λ, which isn't calculated. Correlations that make electrons heavier are left out."], "structure": {"cell": {"a": 6.793, "c": 18.834}, "sites": [["Ba", "6c", 0, 0, 0.283], ["Au", "18h", 0.1446, 0.8554, 0.114], ["Sn", "3a", 0, 0, 0], ["Si", "3b", 0, 0, 0.5]], "relaxed_in": "r²SCAN", "starting_structure": "a calculated one from the Alexandria database"}, "values": {"plasma_frequency_eV": 4.2, "rms_fermi_velocity_1e5_m_per_s": 7.02, "resistivity_times_mean_free_path_1e-16_ohm_m2": 20.5, "lowest_plasma_frequency_eV": 4.0, "highest_plasma_frequency_eV": 4.3, "resistivity_times_mean_free_path_along_best_axis_1e-16_ohm_m2": 20.0, "resistivity_times_mean_free_path_along_worst_axis_1e-16_ohm_m2": 21.6}, "ground_state": {"method": "r²SCAN", "program": "dft", "energy_above_hull_meV_per_atom": 60, "magnetic_order": "none"}, "notes_on_the_results": {"notes": ["The plasma frequency is 4.30 eV in the ab plane and 4.00 along c, with a root mean square of 4.20. On their own k-mesh, these sums have 0.34 states per eV and atom at the Fermi level.", "The resistivity times λ is 20.0 × 10⁻¹⁶ Ω m² in the ab plane and 21.6 along c, with a harmonic mean of 20.5."]}, "run_times": {"this_property": ["r²SCAN single point with band energies (10 atoms, 6×6×6 k-mesh, bands at 44 k-points): 31 s on 4 vCPUs (AMD EPYC).", "r²SCAN single point with band energies, 4 runs (10 atoms, 6×6×6 k-mesh): from 13 s (bands at 111 k-points) to 28 s (bands at 320 k-points) on 16 vCPUs (AMD EPYC), summing to 92 s.", "BoltzTraP2, band interpolation and Boltzmann transport, 3 runs (10 atoms, 5 bands): from 5 s (44 irreducible k-points) to 6 s (264 irreducible k-points) on 4 vCPUs (Intel Xeon), summing to 17 s.", "Together these used 28 vCPU-minutes."]}}